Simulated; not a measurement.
{"series": "The ions of IrOClₙ, in the gas", "what_changes": "the number of Cl ligands, n", "about": "These values are gathered from the members' own records, and the series may have further members that aren't given here. A pair of members is compared in the methods that have both. The methods disagree on it if two put it in opposite orders, each by more than any stated margin, and it's otherwise too close to tell if one is within that margin. Signs are counted likewise. A percentage is null where the mean size is within the margin. Agreement between methods doesn't show that they're right.", "quantities": [{"quantity": "the vertical ionisation energy, in eV", "methods_and_checks": ["Single points in PySCF, in a triple-zeta basis with diffuse functions (quadruple zeta for CCSD(T)), on ωB97X-D3(BJ) structures, with a shared spin–orbit shift and, unless the value is vertical, zero-point energy. A member may never have been made. The check that follows covers only the members that are marked as within it. On 24 measured vertical ionisation energies of transition metals' compounds (d⁰ and d¹⁰ halides and oxides, metallocenes and two carbonyls), ωB97M-V is off by a mean of 0.22 eV (2.3%), which passes the limit of 5% that was set beforehand, as do its trends."], "members": [{"member": "IrO", "note": "The methods disagree on the spin of IrO: the doublet is lower in r²SCAN-D4, by up to 0.04 eV. The relaxed IrO is taken as the quartet in every method.", "ωB97M-V": 9.37, "PBE0-D3(BJ)": 9.28, "r²SCAN-D4": 9.15, "B2GP-PLYP-D3(BJ)": 9.45, "CCSD(T)": 9.28}, {"member": "IrOCl", "note": "In the reference determinant of B2GP-PLYP-D3(BJ), IrOCl⁺ at the neutral's structure is a mixture of spins (⟨S²⟩ is 1.09, against 0.75 for a pure doublet), which makes B2GP-PLYP-D3(BJ) less sure. In the reference determinant of CCSD(T), IrOCl is a mixture of spins (⟨S²⟩ is 0.26, against 0.00 for a pure singlet), which makes CCSD(T) less sure.", "ωB97M-V": 10.15, "PBE0-D3(BJ)": 10.05, "r²SCAN-D4": 10.02, "B2GP-PLYP-D3(BJ)": 10.39, "CCSD(T)": 10.13}, {"member": "IrOCl2", "note": "ωB97M-V is 0.37 eV from CCSD(T) for this value, so the main value is unsure.", "ωB97M-V": 10.02, "PBE0-D3(BJ)": 9.85, "r²SCAN-D4": 9.54, "B2GP-PLYP-D3(BJ)": 9.49, "CCSD(T)": 9.65}, {"member": "IrOCl3", "note": "In the reference determinant of B2GP-PLYP-D3(BJ), IrOCl3⁺ at the neutral's structure is a mixture of spins (⟨S²⟩ is 0.97, against 0.75 for a pure doublet), which makes B2GP-PLYP-D3(BJ) less sure.", "ωB97M-V": 10.24, "PBE0-D3(BJ)": 9.93, "r²SCAN-D4": 9.58, "B2GP-PLYP-D3(BJ)": 10.04, "CCSD(T)": 10.03}, {"member": "IrOCl4", "note": "In ωB97M-V, IrOCl4⁺ at the neutral's structure is a mixture of spins (⟨S²⟩ is 0.36, against 0.00 for a pure singlet), and no energy is corrected for that. The run of IrOCl4⁺ at the neutral's structure with spin–orbit coupling didn't converge in its own spin, so its values lack that shift.", "ωB97M-V": 10.64, "PBE0-D3(BJ)": 10.31, "r²SCAN-D4": 9.98, "B2GP-PLYP-D3(BJ)": 10.61, "CCSD(T)": 10.4}], "agreement": {"margin": 0.05, "all methods": {"on_each_member's_sign": {"agree": 5, "disagree": 0}, "on_each_pair's_order": {"agree": 6, "disagree": 1, "too_close_to_tell": 3}}, "PBE0-D3(BJ) against ωB97M-V": {"on_each_member's_sign": {"agree": 5, "disagree": 0}, "on_each_pair's_order": {"agree": 9, "disagree": 1}, "mean_difference": -0.2, "mean_absolute_difference_as_percent_of_the_mean_size": 2.0, "mean_absolute_difference_in_changes_between_members_as_percent_of_their_mean_size": 25.0}, "r²SCAN-D4 against ωB97M-V": {"on_each_member's_sign": {"agree": 5, "disagree": 0}, "on_each_pair's_order": {"agree": 7, "disagree": 1, "too_close_to_tell": 2}, "mean_difference": -0.43, "mean_absolute_difference_as_percent_of_the_mean_size": 4.3, "mean_absolute_difference_in_changes_between_members_as_percent_of_their_mean_size": 54.3}, "B2GP-PLYP-D3(BJ) against ωB97M-V": {"on_each_member's_sign": {"agree": 5, "disagree": 0}, "on_each_pair's_order": {"agree": 8, "disagree": 1, "too_close_to_tell": 1}, "mean_difference": -0.088, "mean_absolute_difference_as_percent_of_the_mean_size": 2.1, "mean_absolute_difference_in_changes_between_members_as_percent_of_their_mean_size": 65.9}, "CCSD(T) against ωB97M-V": {"on_each_member's_sign": {"agree": 5, "disagree": 0}, "on_each_pair's_order": {"agree": 9, "disagree": 1}, "mean_difference": -0.186, "mean_absolute_difference_as_percent_of_the_mean_size": 1.8, "mean_absolute_difference_in_changes_between_members_as_percent_of_their_mean_size": 30.8}}}, {"quantity": "the adiabatic ionisation energy, in eV", "methods_and_checks": ["Single points in PySCF, in a triple-zeta basis with diffuse functions (quadruple zeta for CCSD(T)), on ωB97X-D3(BJ) structures, with a shared spin–orbit shift and, unless the value is vertical, zero-point energy. A member may never have been made. Each ion has the lowest form that any start reached. Other isomers weren't searched for, and may lie lower. The check that follows covers only the members that are marked as within it. On 23 measured adiabatic ionisation energies of transition metals' compounds (small oxides, carbonyls, Cp compounds and three monofluorides), ωB97M-V is off by a mean of 0.22 eV (2.9%), which passes the limit of 5% that was set beforehand, as do its trends."], "members": [{"member": "IrO", "note": "The methods disagree on the spin of IrO: the doublet is lower in r²SCAN-D4, by up to 0.04 eV. The relaxed IrO is taken as the quartet in every method.", "ωB97M-V": 9.36, "PBE0-D3(BJ)": 9.28, "r²SCAN-D4": 9.14, "B2GP-PLYP-D3(BJ)": 9.46, "CCSD(T)": 9.27}, {"member": "IrOCl", "note": "In the reference determinant of CCSD(T), IrOCl is a mixture of spins (⟨S²⟩ is 0.26, against 0.00 for a pure singlet), which makes CCSD(T) less sure. In the reference determinant of B2GP-PLYP-D3(BJ), IrOCl⁺ is a mixture of spins (⟨S²⟩ is 0.99, against 0.75 for a pure doublet), which makes B2GP-PLYP-D3(BJ) less sure.", "ωB97M-V": 10.07, "PBE0-D3(BJ)": 9.97, "r²SCAN-D4": 9.95, "B2GP-PLYP-D3(BJ)": 10.2, "CCSD(T)": 10.15}, {"member": "IrOCl2", "ωB97M-V": 9.81, "PBE0-D3(BJ)": 9.67, "r²SCAN-D4": 9.46, "B2GP-PLYP-D3(BJ)": 9.45, "CCSD(T)": 9.58}, {"member": "IrOCl3", "ωB97M-V": 10.12, "PBE0-D3(BJ)": 9.84, "r²SCAN-D4": 9.56, "B2GP-PLYP-D3(BJ)": 10.08, "CCSD(T)": 10.01}, {"member": "IrOCl4", "note": "IrOCl4⁺ has 1 stretched or broken Ir–Cl bond (3.53 Å) and 1 new Cl–Cl contact at a bonding distance (1.97 Å). So this value isn't comparable with an intact ion's. The methods disagree on the form of IrOCl4⁺: another is lower in r²SCAN-D4 and B2GP-PLYP-D3(BJ), by up to 0.52 eV. In r²SCAN-D4 the adiabatic ionisation energy is above the vertical one, by up to 0.40 eV in electronic energy, which a method's own lowest structures and states couldn't give. These are single points on ωB97X-D3(BJ)'s, so at least one of the two values is poor there.", "ωB97M-V": 10.04, "PBE0-D3(BJ)": 10.16, "r²SCAN-D4": 10.37, "B2GP-PLYP-D3(BJ)": 10.02, "CCSD(T)": 10.09}], "agreement": {"margin": 0.05, "all methods": {"on_each_member's_sign": {"agree": 5, "disagree": 0}, "on_each_pair's_order": {"agree": 6, "disagree": 2, "too_close_to_tell": 2}}, "PBE0-D3(BJ) against ωB97M-V": {"on_each_member's_sign": {"agree": 5, "disagree": 0}, "on_each_pair's_order": {"agree": 7, "disagree": 1, "too_close_to_tell": 2}, "mean_difference": -0.096, "mean_absolute_difference_as_percent_of_the_mean_size": 1.5, "mean_absolute_difference_in_changes_between_members_as_percent_of_their_mean_size": 48.3}, "r²SCAN-D4 against ωB97M-V": {"on_each_member's_sign": {"agree": 5, "disagree": 0}, "on_each_pair's_order": {"agree": 7, "disagree": 1, "too_close_to_tell": 2}, "mean_difference": -0.184, "mean_absolute_difference_as_percent_of_the_mean_size": 3.2, "mean_absolute_difference_in_changes_between_members_as_percent_of_their_mean_size": 112.9}, "B2GP-PLYP-D3(BJ) against ωB97M-V": {"on_each_member's_sign": {"agree": 5, "disagree": 0}, "on_each_pair's_order": {"agree": 7, "disagree": 0, "too_close_to_tell": 3}, "mean_difference": -0.038, "mean_absolute_difference_as_percent_of_the_mean_size": 1.3, "mean_absolute_difference_in_changes_between_members_as_percent_of_their_mean_size": 62.9}, "CCSD(T) against ωB97M-V": {"on_each_member's_sign": {"agree": 5, "disagree": 0}, "on_each_pair's_order": {"agree": 7, "disagree": 1, "too_close_to_tell": 2}, "mean_difference": -0.06, "mean_absolute_difference_as_percent_of_the_mean_size": 1.1, "mean_absolute_difference_in_changes_between_members_as_percent_of_their_mean_size": 43.8}}}, {"quantity": "the adiabatic electron affinity, in eV", "methods_and_checks": ["Single points in PySCF, in a triple-zeta basis with diffuse functions (quadruple zeta for CCSD(T)), on ωB97X-D3(BJ) structures, with a shared spin–orbit shift and, unless the value is vertical, zero-point energy. A member may never have been made. Each ion has the lowest form that any start reached. Other isomers weren't searched for, and may lie lower. The check that follows covers only the members that are marked as within it. On 36 measured adiabatic electron affinities of transition metals' compounds (mostly oxides and carbonyls, with only two halides), ωB97M-V is off by a mean of 0.20 eV (9.8%), which passes the limit of 12% that was set beforehand, as do its trends."], "members": [{"member": "IrO", "note": "The methods disagree on the spin of IrO: the doublet is lower in r²SCAN-D4, by up to 0.04 eV. The relaxed IrO is taken as the quartet in every method. The spin–orbit shift, which is only rough for a transition metal's ions, is 0.25 eV for this value.", "ωB97M-V": 1.89, "PBE0-D3(BJ)": 1.97, "r²SCAN-D4": 2.22, "B2GP-PLYP-D3(BJ)": 2.02, "CCSD(T)": 2.19}, {"member": "IrOCl", "note": "In the reference determinant of CCSD(T), IrOCl is a mixture of spins (⟨S²⟩ is 0.26, against 0.00 for a pure singlet), which makes CCSD(T) less sure. The quartet of IrOCl⁻ lies too close to its doublet to be sure of its spin. Its own record has more doubts.", "ωB97M-V": 2.69, "PBE0-D3(BJ)": 2.66, "r²SCAN-D4": 2.6, "B2GP-PLYP-D3(BJ)": 2.42, "CCSD(T)": 2.59}, {"member": "IrOCl2", "ωB97M-V": 2.89, "PBE0-D3(BJ)": 2.75, "r²SCAN-D4": 2.64, "B2GP-PLYP-D3(BJ)": 2.71, "CCSD(T)": 2.8}, {"member": "IrOCl3", "note": "The methods disagree on the spin of IrOCl3⁻: the quartet is lower in r²SCAN-D4, by up to 0.07 eV. The relaxed IrOCl3⁻ is taken as the doublet in every method. In the reference determinant of B2GP-PLYP-D3(BJ), IrOCl3⁻ is a mixture of spins (⟨S²⟩ is 1.06, against 0.75 for a pure doublet), which makes B2GP-PLYP-D3(BJ) less sure.", "ωB97M-V": 3.87, "PBE0-D3(BJ)": 3.67, "r²SCAN-D4": 3.55, "B2GP-PLYP-D3(BJ)": 3.42, "CCSD(T)": 3.75}, {"member": "IrOCl4", "ωB97M-V": 4.78, "PBE0-D3(BJ)": 4.54, "r²SCAN-D4": 4.33, "B2GP-PLYP-D3(BJ)": 4.59, "CCSD(T)": 4.59}], "agreement": {"margin": 0.05, "all methods": {"on_each_member's_sign": {"agree": 5, "disagree": 0}, "on_each_pair's_order": {"agree": 9, "disagree": 0, "too_close_to_tell": 1}}, "PBE0-D3(BJ) against ωB97M-V": {"on_each_member's_sign": {"agree": 5, "disagree": 0}, "on_each_pair's_order": {"agree": 10, "disagree": 0}, "mean_difference": -0.106, "mean_absolute_difference_as_percent_of_the_mean_size": 4.3, "mean_absolute_difference_in_changes_between_members_as_percent_of_their_mean_size": 11.6}, "r²SCAN-D4 against ωB97M-V": {"on_each_member's_sign": {"agree": 5, "disagree": 0}, "on_each_pair's_order": {"agree": 9, "disagree": 0, "too_close_to_tell": 1}, "mean_difference": -0.156, "mean_absolute_difference_as_percent_of_the_mean_size": 8.9, "mean_absolute_difference_in_changes_between_members_as_percent_of_their_mean_size": 25.7}, "B2GP-PLYP-D3(BJ) against ωB97M-V": {"on_each_member's_sign": {"agree": 5, "disagree": 0}, "on_each_pair's_order": {"agree": 10, "disagree": 0}, "mean_difference": -0.192, "mean_absolute_difference_as_percent_of_the_mean_size": 7.6, "mean_absolute_difference_in_changes_between_members_as_percent_of_their_mean_size": 18.0}, "CCSD(T) against ωB97M-V": {"on_each_member's_sign": {"agree": 5, "disagree": 0}, "on_each_pair's_order": {"agree": 10, "disagree": 0}, "mean_difference": -0.04, "mean_absolute_difference_as_percent_of_the_mean_size": 5.0, "mean_absolute_difference_in_changes_between_members_as_percent_of_their_mean_size": 14.5}}}, {"quantity": "the peak of the total cross section for ionisation by electrons, in Å²", "methods_and_checks": ["The binary-encounter-Bethe (BEB) model, on PySCF's Hartree–Fock orbitals with its threshold moved to DFT's ionisation energy, or on G₀W₀'s levels from ωB97X-D3(BJ). Both have core potentials beyond Ne. On 1 measured peak cross section of a transition metal's compound, BEB on Hartree–Fock's levels is off by 0.30 Å² (2.0%), but that is too few to judge."], "members": [{"member": "IrO", "note": "The methods disagree on the spin of IrO: the doublet is lower in r²SCAN-D4, by up to 0.04 eV. The relaxed IrO is taken as the quartet in every method.", "BEB on Hartree–Fock's levels": 7.46, "BEB on G₀W₀'s levels": 8.83}, {"member": "IrOCl", "note": "In the reference determinant of CCSD(T), IrOCl is a mixture of spins (⟨S²⟩ is 0.26, against 0.00 for a pure singlet), which makes CCSD(T) less sure.", "BEB on Hartree–Fock's levels": 8.83, "BEB on G₀W₀'s levels": 10.4}, {"member": "IrOCl2", "BEB on Hartree–Fock's levels": 11.5, "BEB on G₀W₀'s levels": 13.7}, {"member": "IrOCl3", "BEB on Hartree–Fock's levels": 14.4, "BEB on G₀W₀'s levels": 16.8}, {"member": "IrOCl4", "BEB on Hartree–Fock's levels": 17.2, "BEB on G₀W₀'s levels": 20.1}], "agreement": {"BEB on G₀W₀'s levels against BEB on Hartree–Fock's levels": {"on_each_member's_sign": {"agree": 5, "disagree": 0}, "on_each_pair's_order": {"agree": 10, "disagree": 0}, "mean_difference": 2.09, "mean_absolute_difference_as_percent_of_the_mean_size": 17.6, "mean_absolute_difference_in_changes_between_members_as_percent_of_their_mean_size": 15.5}}}, {"quantity": "the mean static electronic polarisability, in Å³", "methods_and_checks": ["ωB97M-V without its VV10 term, in PySCF, with all electrons in x2c-TZVPPall and diffuse functions. The polarisability is the electronic part alone, from the dipole in small static fields. The check that follows covers only the members that are marked as within it. On 16 measured polarisabilities (of hydrides, halides, three metallocenes and OsO4), ωB97M-V is off by a mean of 0.31 Å³ (3.6%), which passes the limit of 6% that was set beforehand, as do its trends."], "members": [{"member": "IrO", "note": "The methods disagree on the spin of IrO: the doublet is lower in r²SCAN-D4, by up to 0.04 eV. The relaxed IrO is taken as the quartet in every method.", "ωB97M-V": 6.28}, {"member": "IrOCl", "note": "In the reference determinant of CCSD(T), IrOCl is a mixture of spins (⟨S²⟩ is 0.26, against 0.00 for a pure singlet), which makes CCSD(T) less sure.", "ωB97M-V": 8.06}, {"member": "IrOCl2", "ωB97M-V": 10.4}, {"member": "IrOCl3", "ωB97M-V": 12.9}, {"member": "IrOCl4", "ωB97M-V": 16.1}]}]}